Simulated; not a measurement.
{"formula": "MgZnSe2", "space_group": "R3m", "property": "relaxed structure and formation energy", "method": {"name": "r²SCAN+rVV10", "program": "dft", "known_error": "On compounds with a large volume per atom in our tests, it missed measured formation enthalpies by 0.06 eV per atom and volumes by 1.7% on average. Its competing phases and elements may have used any of our builds. Put on one zero, their energies agreed within 0.13 meV per atom in nine of ten, but about one magnetic run in fifty ended in another state."}, "notes": ["A learned potential took the relaxation's first steps, and DFT finished it. No distortion of lower symmetry was looked for, except any that an order of spins or orbitals brings, so the crystal may be unstable against one.", "The hull is built from a list of measured and predicted phases of these elements, in the same method. Most of those were relaxed by a learned potential and then loosely by DFT, which in a few left the potential's cell as it was.", "A label such as Se1 counts that element's sites, in the structure's order.", "The formation energy is relative to hcp Mg, hcp Zn and trigonal Se.", "The gap in r²SCAN+rVV10 is typically 20 to 30% too narrow, by our tests."], "structure": {"cell": {"a": 4.084, "c": 20.106}, "sites": [["Mg", "3a", 0, 0, 0], ["Zn", "3a", 0, 0, 0.5001], ["Se", "3a", 0, 0, 0.1279], ["Se", "3a", 0, 0, 0.6216]], "relaxed_in": "r²SCAN+rVV10", "before_relaxation": {"source": "a calculated one from the Alexandria database", "space_group": "R3m", "cell": {"a": 4.144, "c": 20.384}, "sites": [["Mg", "3a", 0, 0, 0], ["Zn", "3a", 0, 0, 0.5002], ["Se", "3a", 0, 0, 0.1276], ["Se", "3a", 0, 0, 0.6221]]}}, "values": {"formation_energy_eV_per_atom": -1.119, "energy_above_hull_meV_per_atom": 32, "cohesive_energy_eV_per_atom": 3.34, "band_gap_eV": 2.23, "gap_is_direct": true, "least_direct_gap_eV": 2.23, "density_g_per_cm3": 4.25, "volume_Å3_per_atom": 24.21, "magnetic_order": "none", "dimensions_of_bonding": 3, "is_polar": true, "nearest_neighbours_Å": {"Zn–Se": 2.44, "Mg–Se": 2.53}, "neighbours": {"Mg": "4 Se (3 at 2.53 and 1 at 2.57 Å) [MgSe₄ tetrahedron]", "Zn": "4 Se (1 at 2.44 and 3 at 2.48 Å) [ZnSe₄ tetrahedron]", "Se1": "3 Zn at 2.48 Å and 1 Mg at 2.57 Å", "Se2": "1 Zn at 2.44 Å and 3 Mg at 2.53 Å"}, "lowest_mixture_of_other_formulas": [{"formula": "MgSe", "space_group": "Fm-3m", "share_of_atoms": 0.5, "formation_energy_eV_per_atom": -1.473, "structure_is_from": "the Materials Project"}, {"formula": "ZnSe", "space_group": "F-43m", "share_of_atoms": 0.5, "formation_energy_eV_per_atom": -0.828, "structure_is_from": "the Materials Project"}], "energy_above_that_mixture_meV_per_atom": 32}, "notes_on_the_results": {"notes": ["Through its 4 Se, Mg shares corners with 6 Mg (Mg–Se–Mg 108°) and 6 Zn. Through its 4 Se, Zn shares corners with 6 Mg and 6 Zn (Zn–Se–Zn 111°).", "Another structure of this formula, one from Alexandria in space group Pna2_1, lies 8 meV per atom below the crystal. That structure has a formation energy of −1.127 eV per atom and 24.2 Å³ per atom, and is listed with 16 atoms in its primitive cell. On its own mesh of k-points, that structure's gap is 2.6 eV in r²SCAN+rVV10.", "No moments survive from a start with parallel spins.", "The band gap is direct, at Γ."]}, "run_times": {"relaxation_and_ground_state": ["The learned potential PET-MAD, first guess at the structure, which DFT may not use (4 atoms): 12 s on 4 vCPUs (AMD EPYC).", "r²SCAN+rVV10 single point, 2 runs (4 atoms): 6 s (500 k-points) and 7 s (108 k-points, spin-polarised) on 4 vCPUs (AMD EPYC).", "r²SCAN+rVV10 relaxation (4 atoms, 108 k-points, 5 steps): 6 s on 4 vCPUs (AMD EPYC).", "r²SCAN+rVV10 single point with band energies, 2 runs (4 atoms, 108 k-points): 4 s (bands at 3 k-points) and 9 s (bands at 68 k-points) on 4 vCPUs (AMD EPYC).", "Together these used 2.9 vCPU-minutes."]}}